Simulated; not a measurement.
{"material": "amorphous SiO₂/largely crystalline HfO₂ with an oxide layer of 75% Be and 25% Ti", "family": "dipole layers between amorphous silica and largely crystalline hafnia", "design": {"dopant": "Ti", "codopant": "Be", "share": 75}, "added_cations_1e14_per_cm2": {"Be": 5.44, "Ti": 1.81}, "method": "Learned potentials made this structure. NEP89 quenched the two films, and PET-MAD relaxed them, and then, with every mass set to 25 u, melted the middle of the stack at 5000 K, held it at 3200 K for 4.5 ps, cooled it to 1400 K in 9 ps and then to 100 K, and relaxed it. r²SCAN at 500 eV (PAW, Γ point, dipole correction) then relaxed it for up to 12 steps, towards 0.12 eV/Å. Atoms tagged 0 stayed where the potentials put them, and those tagged 2 moved as one body. The undoped stacks' and crystalline oxides' values were calculated beforehand in the DFT code, with the same PAW files. A threshold shift is the vacuum step of a blank, which is the same stack with a layer of HfO₂, less this stack's.", "check_against_measurements": "This method missed its check: for six elements, differences between mean shifts were 0.32 V off, where 0.25 was allowed and predicting no change gives 0.44. That supports a large change's direction, and not its size. The other quantities are unchecked. No measured shift was compared for Be. Measured with Ti alone, in other stacks: about +0.25 V for 1 nm of its oxide (Maeng et al., Applied Physics Letters 96, 082905, 2010).", "limits": "There is no silicon channel, gate metal or fixed charge, and the layer was put at the interface by hand. The potentials have no explicit long-range electrostatics. PET-MAD's energies favour large dipoles more than r²SCAN's do, so it probably exaggerates differences between layers. The slab's free faces can set its gap. The melt's height is fixed by an assumed volume for each oxide, which the added thickness mostly repeats.", "note": "This is one small glass. Its step scatters from glass to glass by 0.6 to 1.2 V, depending on the layer, so only the mean of many is a prediction. A state's shares are as the DFT code divides it among the atoms, and another division would give other shares.", "zero_of_the_shifts": "The blank only adds HfO₂ to HfO₂, which should shift nothing, yet its vacuum step lies 0.26 ± 0.05 V from that of the stack with no layer, for an unknown cause. So the zero of these shifts is unsure by about that much, and those from the blank were mostly more negative than the measured ones.", "threshold_shift_of_all_cells_V": {"mean": 0.125, "standard_error": 0.074, "cells": 128, "mean_from_the_stack_with_no_layer": 0.389}, "r2SCAN": {"vacuum_step_hafnia_less_silica_eV": -0.904, "slab_gap_eV": 3.794, "highest_filled_state_shares": {"O": 0.95, "Si": 0.0, "Hf": 0.05, "Be": 0.0, "Ti": 0.0}, "lowest_empty_state_shares": {"O": 0.21, "Si": 0.0, "Hf": 0.04, "Be": 0.0, "Ti": 0.74}, "threshold_shift_V": -0.621, "largest_force_left_eV_per_angstrom": 0.062, "dopants": {"Be": {"effective_coordination_number": 3.23, "oxygen_bond_angstrom": 1.575, "share_of_its_oxygens_on_Si": 0.57, "share_of_its_oxygens_on_Hf": 0.52}, "Ti": {"effective_coordination_number": 3.45, "oxygen_bond_angstrom": 1.86, "share_of_its_oxygens_on_Si": 0.11, "share_of_its_oxygens_on_Hf": 0.78}}, "Si_O_Si_bridges": 43, "oxygens_on_one_Si": 11, "O_O_bonds": 0}, "structure_from_the_learned_potentials": {"cell_angstrom": [10.5, 10.5, 28.0], "elements": "O Si Si O O O Si O O O O Si O Si Si O Si Si O O O Si Si O O O O O O O O O Si O O O Si Si O O O Si O O O O Si O Si O Si O O O O Si O O Si Si O O Si Si O O Si O Si O O O Hf O O Hf O O Hf O O O Hf Hf Hf O O Hf O O Hf O O Hf O O O Hf O O O O O O Hf Hf O O O O O O O O O O O Hf Hf O O O O O O Hf Hf O O Hf O O Hf Hf Hf O O O O Hf O Hf Hf Hf Be O O O O Be Be O O O Be Ti O Be O Be O Ti", "tags": "110111100111101011111011101101111001010000000011000001100111110010010000122122112221122122111222111111122111211212221221112122122211222221111221111111111111111111", "positions_angstrom": [[1.346, 2.551, 9.854], [1.718, 8.08, 9.419], [0.545, 3.571, 8.851], [0.22, 1.854, 12.228], [10.202, 4.585, 9.804], [8.886, 3.64, 11.673], [3.385, 7.724, 13.365], [4.433, 6.752, 5.264], [5.133, 9.379, 5.76], [4.608, 10.195, 10.295], [4.842, 5.435, 9.493], [9.67, 7.55, 10.935], [7.853, 1.549, 12.54], [8.955, 9.348, 6.901], [0.538, 8.669, 14.046], [5.259, 4.156, 5.32], [5.181, 8.461, 15.588], [7.814, 2.063, 14.16], [9.242, 9.087, 10.65], [6.136, 1.75, 10.232], [9.156, 6.141, 11.778], [8.358, 6.497, 8.154], [3.291, 10.033, 11.177], [3.715, 9.004, 12.358], [2.28, 3.652, 12.121], [4.256, 7.725, 7.702], [8.72, 6.639, 9.712], [6.762, 1.301, 15.099], [6.817, 6.023, 8.078], [2.195, 8.537, 14.23], [4.582, 7.463, 14.446], [10.496, 7.989, 15.364], [5.83, 0.366, 9.486], [9.848, 2.943, 7.877], [9.446, 10.3, 8.115], [10.258, 7.939, 12.775], [4.066, 5.213, 5.698], [1.718, 2.339, 11.469], [5.896, 3.523, 7.73], [5.955, 1.586, 5.805], [10.474, 4.151, 5.587], [6.244, 3.152, 6.184], [1.408, 8.662, 7.938], [2.59, 8.597, 5.697], [10.284, 9.016, 5.975], [8.441, 7.936, 7.474], [8.802, 4.898, 10.595], [9.121, 1.213, 10.279], [6.064, 0.06, 6.418], [7.864, 3.404, 5.998], [1.165, 8.214, 6.405], [2.559, 4.74, 5.25], [1.379, 4.453, 7.754], [7.194, 9.98, 9.558], [2.649, 0.969, 11.724], [1.242, 4.994, 6.202], [0.971, 6.608, 6.233], [2.682, 6.788, 9.416], [9.178, 2.077, 11.627], [8.774, 10.267, 9.622], [2.86, 6.393, 12.694], [7.339, 4.448, 9.919], [9.262, 3.897, 6.662], [3.867, 6.323, 8.491], [2.143, 9.372, 10.269], [5.434, 0.229, 7.918], [4.122, 8.143, 6.103], [0.559, 7.346, 10.228], [6.134, 4.733, 8.792], [9.126, 5.378, 7.304], [7.634, 10.082, 6.261], [3.843, 5.244, 7.297], [3.792, 2.277, 17.33], [5.527, 7.635, 20.933], [5.526, 10.358, 20.739], [8.167, 5.008, 15.502], [9.026, 7.634, 20.931], [7.278, 5.148, 22.694], [0.467, 7.197, 17.16], [7.184, 3.698, 18.817], [9.029, 10.358, 20.74], [0.276, 2.708, 22.744], [9.026, 3.856, 22.321], [9.037, 4.74, 18.662], [7.188, 2.111, 17.412], [3.775, 5.149, 22.694], [9.024, 2.384, 20.931], [2.564, 0.355, 14.896], [3.776, 7.957, 22.746], [7.276, 2.707, 22.75], [8.937, 10.25, 18.622], [0.313, 0.52, 19.035], [9.11, 6.072, 17.083], [9.028, 9.105, 22.323], [0.277, 7.957, 22.746], [0.277, 10.399, 22.697], [5.501, 3.365, 16.746], [2.01, 4.742, 18.504], [4.699, 8.268, 17.152], [3.854, 6.326, 18.932], [7.232, 6.31, 19.068], [6.78, 8.466, 15.773], [7.117, 9.0, 18.67], [0.275, 5.149, 22.694], [2.027, 3.855, 22.321], [7.588, 7.535, 17.373], [1.873, 5.853, 16.941], [9.355, 1.964, 14.565], [7.276, 10.398, 22.696], [3.712, 1.06, 19.044], [5.466, 0.772, 17.144], [9.028, 5.108, 20.737], [1.297, 1.938, 14.87], [2.027, 10.358, 20.739], [5.527, 5.109, 20.738], [5.527, 2.384, 20.934], [7.19, 1.001, 19.134], [5.527, 3.855, 22.321], [7.276, 6.52, 21.221], [7.228, 3.61, 14.293], [8.401, 6.434, 14.294], [4.061, 4.449, 13.973], [2.027, 2.383, 20.932], [8.718, 0.87, 17.078], [3.776, 2.708, 22.747], [3.776, 1.268, 21.222], [5.604, 4.973, 18.427], [7.277, 7.957, 22.748], [2.026, 5.109, 20.738], [2.027, 9.105, 22.322], [8.692, 3.44, 16.836], [1.934, 8.365, 17.839], [0.276, 6.519, 21.22], [5.527, 9.105, 22.323], [0.275, 1.269, 21.221], [2.026, 7.635, 20.93], [3.776, 10.399, 22.698], [10.358, 4.461, 15.292], [3.774, 8.994, 19.281], [2.125, 10.152, 18.684], [9.415, 8.501, 17.805], [7.276, 1.269, 21.223], [3.776, 6.52, 21.22], [5.4, 9.967, 18.713], [9.335, 6.707, 13.23], [0.178, 3.687, 18.334], [2.058, 3.186, 16.973], [0.583, 10.294, 13.973], [0.272, 6.175, 19.085], [6.275, 1.967, 11.702], [0.161, 1.356, 13.953], [3.888, 3.792, 18.695], [4.587, 9.913, 15.049], [5.38, 2.385, 12.807], [3.565, 7.764, 18.251], [0.204, 3.072, 16.201], [4.072, 1.795, 15.176], [3.003, 4.841, 12.865], [2.508, 0.417, 16.813], [5.37, 0.682, 15.522], [6.599, 5.75, 16.674], [5.153, 3.207, 14.362]]}, "structure_after_r2SCAN": {"cell_angstrom": [10.5, 10.5, 28.0], "elements": "O Si Si O O O Si O O O O Si O Si Si O Si Si O O O Si Si O O O O O O O O O Si O O O Si Si O O O Si O O O O Si O Si O Si O O O O Si O O Si Si O O Si Si O O Si O Si O O O Hf O O Hf O O Hf O O O Hf Hf Hf O O Hf O O Hf O O Hf O O O Hf O O O O O O Hf Hf O O O O O O O O O O O Hf Hf O O O O O O Hf Hf O O Hf O O Hf Hf Hf O O O O Hf O Hf Hf Hf Be O O O O Be Be O O O Be Ti O Be O Be O Ti", "tags": "110111100111101011111011101101111001010000000011000001100111110010010000122122112221122122111222111111122111211212221221112122122211222221111221111111111111111111", "positions_angstrom": [[1.293, 2.492, 9.845], [1.686, 8.062, 9.419], [0.545, 3.571, 8.851], [0.071, 1.748, 12.214], [10.197, 4.554, 9.827], [8.811, 3.582, 11.665], [3.166, 7.632, 13.272], [4.433, 6.752, 5.264], [5.133, 9.379, 5.76], [4.578, 10.235, 10.343], [4.842, 5.442, 9.492], [9.63, 7.518, 10.949], [7.668, 1.493, 12.459], [8.955, 9.348, 6.901], [0.3, 8.583, 13.986], [5.259, 4.156, 5.32], [4.893, 8.35, 15.514], [7.562, 1.939, 14.094], [9.203, 9.054, 10.606], [6.098, 1.776, 10.169], [9.084, 6.063, 11.757], [8.358, 6.497, 8.154], [3.235, 9.998, 11.172], [3.619, 8.87, 12.272], [2.091, 3.568, 12.138], [4.256, 7.725, 7.702], [8.739, 6.626, 9.696], [6.494, 1.169, 15.005], [6.817, 6.023, 8.078], [1.963, 8.514, 14.059], [4.299, 7.33, 14.396], [10.3, 7.792, 15.253], [5.797, 0.364, 9.487], [9.848, 2.943, 7.877], [9.446, 10.3, 8.115], [10.005, 7.891, 12.716], [4.066, 5.213, 5.698], [1.577, 2.247, 11.473], [5.896, 3.523, 7.73], [5.955, 1.586, 5.805], [10.474, 4.151, 5.587], [6.244, 3.152, 6.184], [1.408, 8.662, 7.938], [2.59, 8.597, 5.697], [10.284, 9.016, 5.975], [8.441, 7.936, 7.474], [8.779, 4.843, 10.592], [9.034, 1.193, 10.238], [6.064, 0.06, 6.418], [7.864, 3.404, 5.998], [1.165, 8.214, 6.405], [2.559, 4.74, 5.25], [1.379, 4.453, 7.754], [7.146, 9.956, 9.557], [2.513, 0.88, 11.78], [1.242, 4.994, 6.202], [0.971, 6.608, 6.233], [2.653, 6.77, 9.387], [9.041, 2.017, 11.603], [8.728, 10.234, 9.601], [2.604, 6.305, 12.625], [7.326, 4.425, 9.905], [9.262, 3.897, 6.662], [3.867, 6.323, 8.491], [2.121, 9.388, 10.202], [5.434, 0.229, 7.918], [4.122, 8.143, 6.103], [0.556, 7.351, 10.286], [6.134, 4.733, 8.792], [9.126, 5.378, 7.304], [7.634, 10.082, 6.261], [3.843, 5.244, 7.297], [3.482, 2.116, 17.239], [5.179, 7.418, 20.832], [5.177, 10.141, 20.639], [7.847, 4.902, 15.404], [8.678, 7.417, 20.831], [6.93, 4.931, 22.593], [0.149, 7.01, 17.079], [6.845, 3.52, 18.726], [8.681, 10.14, 20.639], [-0.072, 2.49, 22.643], [8.678, 3.638, 22.22], [8.689, 4.569, 18.558], [6.87, 1.95, 17.323], [3.427, 4.932, 22.594], [8.676, 2.166, 20.831], [2.297, 0.25, 14.791], [3.427, 7.74, 22.646], [6.928, 2.49, 22.649], [8.606, 10.085, 18.521], [-0.022, 0.337, 18.941], [8.78, 5.926, 16.993], [8.68, 8.887, 22.222], [-0.071, 7.739, 22.645], [-0.071, 10.182, 22.596], [5.19, 3.221, 16.646], [1.688, 4.56, 18.412], [4.384, 8.148, 17.066], [3.511, 6.155, 18.819], [6.902, 6.121, 18.966], [6.49, 8.349, 15.701], [6.787, 8.83, 18.602], [-0.073, 4.932, 22.594], [1.679, 3.637, 22.22], [7.262, 7.389, 17.302], [1.549, 5.668, 16.849], [9.099, 1.854, 14.51], [6.928, 10.18, 22.596], [3.382, 0.874, 18.939], [5.156, 0.622, 17.037], [8.68, 4.891, 20.636], [1.044, 1.837, 14.81], [1.679, 10.14, 20.639], [5.179, 4.892, 20.638], [5.179, 2.166, 20.833], [6.848, 0.82, 19.029], [5.179, 3.638, 22.22], [6.928, 6.302, 21.12], [6.966, 3.477, 14.2], [8.085, 6.337, 14.196], [3.872, 4.382, 13.908], [1.679, 2.166, 20.831], [8.418, 0.738, 16.994], [3.428, 2.49, 22.646], [3.428, 1.051, 21.122], [5.277, 4.796, 18.312], [6.929, 7.739, 22.648], [1.677, 4.891, 20.637], [1.679, 8.887, 22.221], [8.337, 3.316, 16.732], [1.601, 8.187, 17.755], [-0.073, 6.302, 21.119], [5.179, 8.888, 22.222], [-0.073, 1.051, 21.121], [1.678, 7.418, 20.829], [3.428, 10.181, 22.597], [10.047, 4.34, 15.223], [3.433, 8.821, 19.194], [1.791, 9.981, 18.578], [9.088, 8.357, 17.668], [6.927, 1.052, 21.122], [3.428, 6.302, 21.12], [5.057, 9.792, 18.608], [9.077, 6.642, 13.196], [-0.171, 3.513, 18.208], [1.742, 3.007, 16.925], [0.269, 10.195, 13.975], [-0.069, 5.984, 18.982], [6.151, 1.93, 11.652], [-0.082, 1.257, 13.916], [3.576, 3.614, 18.603], [4.315, 9.792, 14.947], [5.168, 2.261, 12.719], [3.225, 7.607, 18.165], [-0.12, 2.937, 16.121], [3.803, 1.672, 15.071], [2.789, 4.773, 12.832], [2.219, 0.24, 16.702], [5.078, 0.568, 15.424], [6.27, 5.614, 16.564], [4.901, 3.082, 14.276]]}, "run_times": ["melt and quench of 2 cells with the learned potential PET-MAD, 64 runs (162 atoms): 3,351 to 7,059 s each on 4 vCPUs (AMD EPYC).", "r²SCAN relaxation, 128 runs (162 atoms): 124 to 1,234 s each on 16 vCPUs (AMD EPYC, Intel Xeon).", "HSE06 single point, 4 runs (162 atoms): 381 to 1,154 s each on 16 vCPUs (AMD EPYC, Intel Xeon)."]}